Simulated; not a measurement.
{"formula": "LiTl3Cr2Cl9", "space_group": "P-3m1", "property": "effective masses", "method": {"name": "r²SCAN+U without spin–orbit coupling or phonons, as the bare bands' conductivity masses, averaged over each edge's carriers at 300 K", "program": "The DFT code and BoltzTraP2 26.3.1", "known_error": "We have no test on magnets, whose masses depend strongly on the functional and the U."}, "notes": ["A carrier's mass is the harmonic mean over directions.", "The distance to the next band is the least at one k-point, among the states within 0.1 eV of the edge.", "The masses are averaged over magnetic domains.", "A density-of-states mass is that of one band with both spins which would hold as many carriers.", "The moments are held in their order, which a real crystal may have lost at 300 K. Another order, even of nearly the same energy, can halve or double a heavy mass.", "These masses can depend strongly on the U, and with the same U two codes differed by a quarter in one of our tests. Real carriers in such a crystal may hop as small polarons, which are left out.", "The remaining notes are on the crystal's structure and ground state.", "In our tests on five chlorides and bromides, the gap in r²SCAN with a U was up to 1.5 eV too narrow.", "r²SCAN+U can choose the wrong magnetic order, or give one to a crystal that really has none."], "caution": "Some of these results are doubtful; see the notes after them.", "structure": {"cell": {"a": 6.964, "c": 8.548}, "sites": [["Li", "1a", 0, 0, 0], ["Tl", "1b", 0, 0, 0.5], ["Tl", "2d", "1/3", "2/3", 0.1489], ["Cr", "2d", "1/3", "2/3", 0.6682], ["Cl", "3f", 0.5, 0, 0.5], ["Cl", "6i", 0.1704, 0.8296, 0.8255]], "relaxed_in": "r²SCAN+U (U = 1 eV on Cr)", "starting_structure": "a calculated one from the Alexandria database"}, "values": {"electron_mass_mₑ": 0.96, "electron_masses_by_direction_mₑ": {"in the ab plane": 0.83, "along c": 1.4}, "electron_density_of_states_mass_mₑ": 0.74, "effective_density_of_conduction_states_at_300_K_per_cm3": 1.6e+19, "conduction_bottom_at": "L", "distance_to_the_next_conduction_band_of_its_spin_eV": 0.15, "distance_to_the_conduction_bottom_of_the_other_spin_eV": 2.2, "hole_mass_mₑ": 2.8, "hole_masses_by_direction_mₑ": {"in the ab plane": 2.9, "along c": 2.8}, "hole_density_of_states_mass_mₑ": 3.5, "effective_density_of_valence_states_at_300_K_per_cm3": 1.6e+20, "valence_top_at": "L", "distance_to_the_next_valence_band_of_its_spin_eV": 1.31, "distance_to_the_valence_top_of_the_other_spin_eV": 1.8}, "ground_state": {"method": "r²SCAN+U", "program": "dft", "energy_above_hull_meV_per_atom": 26, "magnetic_order": "ferromagnetic", "kind_of_order_is_decided_in_this_method": false}, "notes_on_the_results": {"notes": ["The gap of these bands, 0.32 eV, is well under HSE06's, 0.57, but HSE06 can overstate the gaps of such compounds, so either may be the nearer.", "The real crystal may be a metal, without these band edges.", "The remaining notes are on the crystal's structure and ground state.", "The magnetic order is undecided, since the lowest states are too close to rank with confidence.", "In its magnetic order, a distortion strains the crystal by up to 0.8% and shifts atoms by up to 0.06 Å, which is averaged out in the structure that is given."]}, "run_times": {"this_property": ["r²SCAN+U single point with band energies, 6 runs (15 atoms, 120 k-points, spin-polarised): from 26 s (bands at 46 k-points) to 92 s (bands at 320 k-points) on 16 vCPUs (Intel Xeon), summing to 5.5 min.", "BoltzTraP2, band interpolation and Boltzmann transport (15 atoms, 3 bands, 695 irreducible k-points): 19 s on 4 vCPUs (Intel Xeon).", "Together these used 89 vCPU-minutes."]}}